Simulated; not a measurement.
{"formula": "CsSbF6", "space_group": "R-3m", "property": "electric field gradients and quadrupole couplings", "method": {"name": "r²SCAN", "program": "dft", "known_error": "In our tests on 74 crystals, 83 quadrupole couplings of various elements lay typically 10% from the measured ones, and within 25% four times in five, though small ones can be far off."}, "notes": ["The gradients are for atoms at rest. Vzz is the tensor's principal value of largest size. A coupling is the size of eQVzz/h, for the isotope's tabulated quadrupole moment Q (Stone, IAEA, INDC(NDS)-0833, 2021).", "Spin–orbit coupling is left out, which can move the gradients at and beside Sb. In our tests it moved some heavy elements' by next to nothing, and Bi's in Bi₂Se₃ by over half.", "The remaining notes are on the crystal's structure and ground state.", "The gap of a halide in r²SCAN is typically 25 to 35% too narrow, by our tests."], "values": {"sites": {"Cs": {"Vzz_1e21_V_per_m2": 4.62, "asymmetry": 0.0, "isotope": "133Cs", "quadrupole_coupling_size_MHz": 0.383, "highest_NQR_line_MHz": 0.082}, "Sb": {"Vzz_1e21_V_per_m2": -1.41, "asymmetry": 0.0, "Vzz_axis": "along c", "isotope": "121Sb", "quadrupole_coupling_size_MHz": 18.5, "highest_NQR_line_MHz": 5.55}, "F": {"Vzz_1e21_V_per_m2": 15.2, "asymmetry": 0.07}}}, "structure": {"cell": {"a": 8.036, "c": 8.103}, "sites": [["Cs", "3a", 0, 0, 0], ["Sb", "3b", 0, 0, 0.5], ["F", "18h", 0.1102, 0.8898, 0.6375]], "relaxed_in": "r²SCAN", "starting_structure": "a calculated one from the Alexandria database"}, "ground_state": {"method": "r²SCAN", "program": "dft", "energy_above_hull_meV_per_atom": 0, "magnetic_order": "none"}, "notes_on_the_results": {"notes": ["By Löwdin's projections, Sb's p orbital along the axis of Vzz holds 0.50 electrons, and the two across it 0.49 each on average. These counts move charge from anions to cations, so they compare only between sites with like neighbours, and to about 0.03 electron. In our tests an imbalance of under 0.2 electron followed the gradient poorly."]}, "run_times": {"this_property": ["r²SCAN single point with electric field gradients (8 atoms, 7×7×7 k-mesh): 11 s on 4 vCPUs (Intel Xeon).", "r²SCAN single point (8 atoms, 7×7×7 k-mesh): 12 s on 4 vCPUs (Intel Xeon).", "Together these used 92 vCPU-seconds."]}}